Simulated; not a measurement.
{"formula": "K2LiInBr6", "space_group": "P2_1/c", "property": "Bader charges", "method": {"name": "r²SCAN+rVV10, with Bader's analysis of the density", "program": "our DFT code", "known_error": "In our tests on over 100 crystals, our DFT code's and VASP's mean charges of an element differed by 0.01 e in the median, and by about 0.3 e at most, in perchlorates, where our DFT code's match a calculation with all the electrons."}, "notes": ["A Bader charge is not an oxidation state: in a salt it's usually smaller, and in an alloy it also counts how the atoms share the space.", "Our own script averages the atoms' charges, and gives any maximum of the density on a bond between two like atoms of a non-metal or metalloid to those atoms.", "The remaining notes are on the crystal's structure and ground state.", "The gap of a halide in r²SCAN+rVV10 is typically 25 to 35% too narrow, by our tests."], "structure": {"cell": {"a": 7.286, "b": 7.606, "c": 12.747, "beta": 124.62}, "sites": [["K", "4e", 0.2244, 0.0765, 0.7498], ["Li", "2a", 0, 0, 0], ["In", "2d", 0.5, 0, 0.5], ["Br", "4e", 0.1547, 0.1945, 0.4563], ["Br", "4e", 0.2677, 0.7015, 0.4597], ["Br", "4e", 0.3383, 0.0083, 0.2515]], "relaxed_in": "r²SCAN+rVV10", "starting_structure": "a calculated one from the Alexandria database"}, "values": {"mean_charges_e": {"K": 0.85, "Li": 0.92, "In": 1.55, "Br": -0.69}, "mean_basin_volumes_Å3": {"K": 21.4, "Li": 4.0, "In": 15.1, "Br": 38.1}}, "ground_state": {"method": "r²SCAN+rVV10", "program": "our DFT code", "energy_above_hull_meV_per_atom": 0, "magnetic_order": "none"}, "run_times": {"this_property": ["Our DFT code, r²SCAN+rVV10 single point with Bader charges (20 atoms, 72 k-points): 21 s on 16 vCPUs (Intel Xeon)."]}}